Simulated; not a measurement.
{"formula": "Bi2ZnVO6", "space_group": "P4mm", "property": "orbital make-up of the electronic states", "method": {"name": "r²SCAN+U (U = 1 eV on V), with Löwdin's projections of the states", "program": "our DFT code", "known_error": "In our tests on eleven compounds of Cr to Ni, VASP's U, which acts on other orbitals than our DFT code's, gave the d states 1 to 9 points more of the valence edge, in one made the lowest empty state another band's, and moved the d states' centre up by up to 0.4 eV and the anion's p down by up to 0.6 in the five where those were compared, while another choice of orbitals often changes a share by 10 to 60% of itself."}, "notes": ["Our DFT code projects the states on free atoms' orbitals, made orthogonal by Löwdin's method, and our own script averages over energy, so counts and shares are approximate.", "A shell's centre is the mean energy of the middle 80% of its filled states, over all its element's atoms, and its marks are the means around their 10% and 90% points. Its count includes its share of the bonds, so a formally empty shell has one too.", "What a shell has below the lowest energy that is counted, as in the 2s bands of N, O and F, is left out, so its count can be short.", "In our tests against measurement (in arXiv:1505.05245 and arXiv:2007.11150), r²SCAN put the d states of Zn and Cd 1.6 to 3.2 eV too high.", "Energies are from the valence-band top, and states are counted down to −12 eV, or −17 for Bi 6s and Zn 3d. A shell may have gaps between its marks, so its centre is a mean and needn't be a level. Weight in a distant band can pull a mark far out, and the centre too.", "The U lowers the filled states of the shell that it acts on and raises the empty ones, so these figures depend on its size.", "The shares of the highest filled and the lowest empty state are means over any states that are degenerate with them. Those within 0.3 eV can differ, since a flatter band nearby can outweigh that state.", "The rest of the states lies in shells that aren't named, such as most elements' outer s, or in no orbital, as between the atoms. Most metals' empty p shells aren't projected on, so their neighbours' counts and shares take in part of that weight.", "These states are calculated without spin–orbit coupling, which would split Bi 6p.", "The remaining notes are on the crystal's structure and ground state.", "With spin–orbit coupling a gap in r²SCAN+U is usually too narrow, so it needn't be nearer the real one than the gap without.", "r²SCAN+U can choose the wrong magnetic order, or give one to a crystal that really has none.", "A U can give moments to a compound with one d electron that really has none, as it does the metal SrVO₃, and VO₂, whose ions really pair."], "caution": "The crystal's structure or ground state is in some doubt; see the notes after the results.", "values": {"filled_shells": {"Bi 6s": {"electrons_per_atom": 1.8, "centre_eV": -9.29, "lower_mark_eV": -10.8, "upper_mark_eV": -2.6}, "Bi 6p": {"electrons_per_atom": 1.4, "centre_eV": -4.45, "lower_mark_eV": -6.3, "upper_mark_eV": -1.7}, "Zn 3d": {"electrons_per_atom": 9.9, "centre_eV": -5.26, "lower_mark_eV": -6.2, "upper_mark_eV": -3.2}, "V 3d": {"electrons_per_atom": 3.0, "centre_eV": -3.47, "lower_mark_eV": -6.1, "upper_mark_eV": -0.1}, "O 2p": {"electrons_per_atom": 5.0, "centre_eV": -3.7, "lower_mark_eV": -6.4, "upper_mark_eV": -1.3}}, "shares_within_0.3_eV_of_the_valence_band_top_percent": {"V 3d": 62, "O 2p": 26, "Bi 6p": 9, "Bi 6s": 2, "the rest": 1}, "shares_within_0.3_eV_of_the_conduction_band_bottom_percent": {"Bi 6p": 66, "O 2p": 9, "V 3d": 5, "Bi 6s": 2, "the rest": 18}, "shares_of_the_highest_filled_state_percent": {"V 3d": 48, "O 2p": 40, "Bi 6p": 7, "Bi 6s": 3, "Zn 3d": 1, "the rest": 1}, "shares_of_the_lowest_empty_state_percent": {"Bi 6p": 68, "O 2p": 7, "V 3d": 4, "Bi 6s": 2, "Zn 3d": 1, "the rest": 18}}, "structure": {"cell": {"a": 5.254, "c": 4.845}, "sites": [["Bi", "2c", 0.5, 0, 0], ["Zn", "1a", 0, 0, 0.445], ["V", "1b", 0.5, 0.5, 0.4199], ["O", "1a", 0, 0, 0.8332], ["O", "1b", 0.5, 0.5, 0.768], ["O", "4d", 0.2601, 0.2601, 0.2728]], "relaxed_in": "r²SCAN+U (U = 1 eV on V)", "starting_structure": "a calculated one from the Alexandria database"}, "ground_state": {"method": "r²SCAN+U", "program": "our DFT code", "energy_above_hull_meV_per_atom": 39, "magnetic_order": "antiferromagnetic"}, "notes_on_the_results": {"notes": ["The remaining notes are on the crystal's structure and ground state.", "The electrons with a U may settle in several states, and this is the lowest that a search found in this cell."]}, "run_times": {"this_property": ["Our DFT code, r²SCAN+U single point with density of states (20 atoms, 5×5×5 k-mesh, 11×11×11 k-mesh for the density of states, spin-polarised): 60 s on 16 vCPUs (AMD EPYC)."]}}